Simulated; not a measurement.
{"formula": "RbCoRuF6", "space_group": "P-1", "property": "magnetic ground state among collinear orders", "method": {"name": "r²SCAN+U (U = 2.3 eV on Co)", "program": "dft", "known_error": "On oxides and halides with a U in our tests, it told rightly whether a magnet has a net moment or is an antiferromagnet in 158 of 184, missed measured ordered moments by 0.3 μB on average, and gave an order to 10 of 11 that really have none. Its competing phases and elements may have used any of our builds. Put on one zero, their energies agreed within 0.13 meV per atom in nine of ten, but about one magnetic run in fifty ended in another state."}, "notes": ["The moments are spins alone, and a site's is that within a sphere whose radius is about 0.4 of its atom's shortest bond. That holds only a third to three quarters of a 4d or 5d ion's spin.", "A label such as Co1 counts that element's sites, in the structure's order.", "With a U, an order of the d orbitals can distort a crystal far more than it really does."], "caution": "Some of these results are doubtful; see the notes after them.", "structure": {"cell": {"a": 7.302, "b": 7.332, "c": 7.336, "alpha": 60.49, "beta": 60.74, "gamma": 60.54}, "sites": [["Rb", "2i", 0.3741, 0.3726, 0.3655], ["Co", "1a", 0, 0, 0], ["Co", "1d", 0.5, 0, 0], ["Ru", "1b", 0, 0, 0.5], ["Ru", "1c", 0, 0.5, 0], ["F", "2i", 0.0584, 0.6662, 0.099], ["F", "2i", 0.0629, 0.0961, 0.6654], ["F", "2i", 0.103, 0.6703, 0.671], ["F", "2i", 0.3212, 0.923, 0.9297], ["F", "2i", 0.321, 0.9295, 0.3296], ["F", "2i", 0.3215, 0.3302, 0.9326]], "relaxed_in": "r²SCAN+U (U = 2.3 eV on Co)", "starting_structure": "a calculated one from the Alexandria database"}, "values": {"magnetic_order": "ferrimagnetic", "kind_of_order_is_decided_in_this_method": false, "net_moment_μB_per_formula_unit": 1.0, "magnetisation_T": 0.083, "site_moments_μB": {"Co1": 2.61, "Co2": -2.61, "Ru2": 0.63, "Ru1": 0.63, "F1": 0.06, "F2": 0.06}, "list_of_orders": [{"order": "the ground state's order (spins opposed in all of the Co1–Co2 pairs at 3.65 Å, none of the Co1–Ru2 pairs at 3.67 Å, none of the Co1–Ru1 pairs at 3.67 Å, all of the Co2–Ru2 pairs at 3.69 Å, all of the Co2–Ru1 pairs at 3.70 Å and all of the Co2–Ru2 pairs at 6.32 Å)", "energy_meV_per_magnetic_atom": -7.0}, {"order": "spins opposed in all of the Co1–Co2 pairs at 3.65 Å, none of the Co1–Ru2 pairs at 3.67 Å, half of the Co1–Ru1 pairs at 3.67 Å, all of the Co2–Ru2 pairs at 3.69 Å, half of the Co2–Ru1 pairs at 3.70 Å and all of the Co2–Ru2 pairs at 6.32 Å", "energy_meV_per_magnetic_atom": -6.7}, {"order": "spins opposed in half of the Co1–Co2 pairs at 3.65 Å, half of the Co1–Ru2 pairs at 3.67 Å, all of the Co1–Ru1 pairs at 3.67 Å, all of the Co2–Ru2 pairs at 3.69 Å, half of the Co2–Ru1 pairs at 3.70 Å and all of the Co2–Ru2 pairs at 6.32 Å", "energy_meV_per_magnetic_atom": -6.3}, {"order": "Co opposed to Ru (spins opposed in none of the Co1–Co2 pairs at 3.65 Å, all of the Co1–Ru2 pairs at 3.67 Å, all of the Co1–Ru1 pairs at 3.67 Å, all of the Co2–Ru2 pairs at 3.69 Å, all of the Co2–Ru1 pairs at 3.70 Å and all of the Co2–Ru2 pairs at 6.32 Å)", "energy_meV_per_magnetic_atom": -6.0}, {"order": "parallel spins", "energy_meV_per_magnetic_atom": 0}]}, "ground_state": {"method": "r²SCAN+U", "program": "dft", "energy_above_hull_meV_per_atom": 52}, "notes_on_the_results": {"notes": ["By their coarse meshes of k-points, the list's energies can be several meV off.", "The crystal's relaxation began in space group Imma with 18 atoms in the primitive cell, and didn't keep that symmetry.", "The magnetic order is undecided, since the lowest states are too close to rank with confidence. One of them has opposed spins and no net moment, and the values are for another. Spins are opposed in all of the Co1–Co2 pairs at 3.65 Å and in none of the Co1–Ru2 pairs at 3.67 Å.", "This is the lowest state found from 27 collinear starts. The list's distances and energies, per Co or Ru atom, are from rougher runs with fewer k-points, on the structure relaxed from parallel spins. With the two compared states relaxed and with the full k-points, this state lies 7.2 meV per Co or Ru atom below parallel spins. The gap depends on the order: in r²SCAN+U and on the same k-points, another state, with opposed spins and no net moment, has a gap that is 0.09 eV wider. The list leaves out further states, from −6.2 up.", "The electrons with a U may settle in several states, and this is the lowest that a search found in this cell. The orbitals with a U have less symmetry than the starting structure, and the atoms were free to follow.", "The crystal has moments on Ru, which has no U, and in our tests on such compounds the gap in r²SCAN+U was typically a third of HSE06's.", "The ground state leaves out spin–orbit coupling, which is strong on Ru, and can change or remove the moments, and with them the order and any gap."]}}